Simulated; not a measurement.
{"material": "amorphous SiO₂/largely crystalline HfO₂ with an oxide layer of 75% Tb and 25% Ti", "family": "dipole layers between amorphous silica and largely crystalline hafnia", "design": {"dopant": "Ti", "codopant": "Tb", "share": 75}, "added_cations_1e14_per_cm2": {"Tb": 5.44, "Ti": 1.81}, "method": "Learned potentials made this structure. NEP89 quenched the two films, and PET-MAD relaxed them, and then, with every mass set to 25 u, melted the middle of the stack at 5000 K, held it at 3200 K for 4.5 ps, cooled it to 1400 K in 9 ps and then to 100 K, and relaxed it. r²SCAN in our DFT code at 500 eV (PAW, Γ point, dipole correction) then relaxed it for up to 12 steps, towards 0.12 eV/Å. Atoms tagged 0 stayed where the potentials put them, and those tagged 2 moved as one body. The undoped stacks' and crystalline oxides' values were calculated beforehand in our DFT code, with the same PAW files. A threshold shift is the vacuum step of a blank, which is the same stack with a layer of HfO₂, less this stack's. The learned potential is poor for open 4f shells, so it melted Y in place of Tb, and only the DFT relaxation tells the two apart. There Tb is trivalent, with its 4f electrons held in the core, so their levels are left out of the gap.", "check_against_measurements": "This method missed its check: for six elements, differences between mean shifts were 0.32 V off, where 0.25 was allowed and predicting no change gives 0.44. That supports a large change's direction, and not its size. The other quantities are unchecked. No measured shift was compared for Tb. Measured with Ti alone, in other stacks: about +0.25 V for 1 nm of its oxide (Maeng et al., Applied Physics Letters 96, 082905, 2010).", "limits": "There is no silicon channel, gate metal or fixed charge, and the layer was put at the interface by hand. The potentials have no explicit long-range electrostatics. PET-MAD's energies favour large dipoles more than r²SCAN's do, so it probably exaggerates differences between layers. The slab's free faces can set its gap. The melt's height is fixed by an assumed volume for each oxide, which the added thickness mostly repeats.", "note": "This is one small glass. Its step scatters from glass to glass by 0.6 to 1.2 V, depending on the layer, so only the mean of many is a prediction. A state's shares are as our DFT code divides it among the atoms, and another division would give other shares.", "caution": "Some of these results are doubtful; see the notes after them.", "zero_of_the_shifts": "The blank only adds HfO₂ to HfO₂, which should shift nothing, yet its vacuum step lies 0.26 ± 0.05 V from that of the stack with no layer, for an unknown cause. So the zero of these shifts is unsure by about that much, and those from the blank were mostly more negative than the measured ones. This layer's mean shift is negative from the blank and positive from the stack with no layer, so the calculation doesn't show which way it moves a threshold.", "threshold_shift_of_all_cells_V": {"mean": -0.257, "standard_error": 0.068, "cells": 128, "mean_from_the_stack_with_no_layer": 0.008}, "r2SCAN": {"vacuum_step_hafnia_less_silica_eV": -1.09, "slab_gap_eV": 3.654, "highest_filled_state_shares": {"O": 0.94, "Si": 0.0, "Hf": 0.01, "Tb": 0.04, "Ti": 0.0}, "lowest_empty_state_shares": {"O": 0.2, "Si": 0.02, "Hf": 0.0, "Tb": 0.01, "Ti": 0.77}, "threshold_shift_V": -0.205, "largest_force_left_eV_per_angstrom": 0.192, "dopants": {"Tb": {"effective_coordination_number": 5.71, "oxygen_bond_angstrom": 2.307, "share_of_its_oxygens_on_Si": 0.38, "share_of_its_oxygens_on_Hf": 0.62}, "Ti": {"effective_coordination_number": 4.38, "oxygen_bond_angstrom": 1.872, "share_of_its_oxygens_on_Si": 0.6, "share_of_its_oxygens_on_Hf": 0.2}}, "Si_O_Si_bridges": 41, "oxygens_on_one_Si": 14, "O_O_bonds": 0}, "structure_from_the_learned_potentials": {"cell_angstrom": [10.5, 10.5, 29.0], "elements": "O O Si O O O O Si O O O Si O O O Si O Si Si O O O O O O O Si O Si Si O O O Si O O Si O Si O Si O O O O Si O O Si O Si O O O O Si O O Si O O Si Si O O Si Si O Si Si O O O O Hf O O O O O O O O O Hf Hf O Hf Hf O O Hf O Hf O O O Hf O Hf Hf O O O O O O Hf Hf O O O Hf Hf O O Hf O Hf O O Hf O O O Hf O O O O Hf Hf O Hf O O O Hf O O O O Hf Hf Tb Tb Tb Tb O Tb O O O O O O O Ti O Tb Ti O O O O", "tags": "100010011000011001001011001001101010111110011001111100111000010011110011221211122212221211122112112121212221221112121211222212211112221121112121111111111111111111111", "positions_angstrom": [[6.374, 9.266, 9.8], [10.329, 9.98, 5.409], [3.38, 1.358, 6.112], [6.757, 5.049, 8.306], [0.716, 9.356, 9.904], [6.169, 8.656, 5.609], [4.841, 9.188, 7.792], [4.342, 0.206, 16.573], [2.73, 4.876, 11.245], [3.032, 5.545, 5.184], [8.821, 7.913, 5.485], [7.364, 7.682, 6.153], [7.902, 3.769, 6.337], [8.063, 7.491, 10.419], [2.748, 2.522, 10.026], [0.332, 0.782, 6.228], [10.494, 8.426, 7.518], [4.034, 2.151, 9.118], [10.331, 9.633, 8.607], [9.469, 2.91, 8.334], [8.434, 3.884, 10.747], [4.723, 3.605, 8.934], [4.417, 6.108, 9.429], [4.87, 0.869, 9.66], [10.488, 4.592, 6.629], [1.016, 7.548, 5.219], [9.482, 2.84, 10.011], [3.54, 8.05, 5.847], [9.413, 3.357, 6.773], [4.118, 5.749, 11.032], [5.037, 2.019, 13.736], [0.295, 0.471, 7.831], [0.452, 3.206, 10.779], [10.304, 8.426, 5.887], [3.984, 4.521, 14.091], [1.853, 0.997, 5.792], [0.723, 9.158, 11.516], [2.977, 0.463, 15.807], [3.529, 8.498, 11.784], [9.648, 1.145, 13.815], [1.862, 3.845, 10.31], [9.912, 2.078, 5.905], [6.963, 6.157, 5.849], [7.314, 4.403, 13.318], [1.18, 4.757, 9.155], [3.625, 4.202, 5.95], [1.872, 6.428, 7.35], [5.508, 4.805, 11.06], [7.673, 8.524, 9.222], [3.804, 9.044, 10.262], [5.542, 4.898, 9.375], [9.407, 1.433, 10.8], [3.558, 1.579, 7.719], [3.666, 2.724, 5.261], [1.47, 3.044, 15.934], [4.92, 9.744, 9.336], [4.217, 7.02, 11.976], [4.324, 0.111, 5.645], [2.386, 6.914, 5.866], [5.187, 4.408, 6.318], [7.48, 7.823, 7.752], [8.586, 7.497, 11.984], [4.714, 9.126, 6.19], [2.556, 3.998, 7.174], [9.832, 8.533, 12.04], [8.626, 4.426, 12.318], [8.893, 0.86, 15.219], [1.938, 8.145, 11.859], [6.7, 4.818, 6.695], [1.29, 4.928, 7.586], [7.532, 7.831, 13.167], [8.776, 9.684, 9.015], [6.421, 5.677, 23.751], [1.171, 8.431, 21.991], [6.621, 8.644, 14.808], [1.163, 5.704, 21.799], [5.131, 7.27, 18.723], [2.854, 4.4, 20.093], [1.709, 2.372, 12.992], [4.675, 8.433, 21.979], [4.674, 0.458, 21.794], [6.422, 0.427, 23.747], [8.011, 4.721, 17.617], [2.919, 5.679, 23.745], [9.924, 9.551, 22.288], [8.17, 1.714, 23.384], [8.128, 9.906, 18.068], [8.17, 6.963, 23.381], [6.779, 8.342, 18.353], [0.844, 2.13, 18.585], [9.969, 10.214, 19.975], [4.671, 1.716, 23.378], [4.67, 3.182, 21.989], [1.373, 0.628, 19.694], [8.591, 2.238, 18.632], [9.921, 8.116, 23.816], [2.978, 7.2, 16.91], [2.872, 8.311, 18.546], [6.419, 8.119, 23.803], [4.508, 5.556, 19.562], [4.671, 6.968, 23.373], [5.53, 6.843, 15.033], [6.419, 2.868, 23.812], [10.285, 8.046, 16.178], [1.167, 3.179, 21.988], [9.918, 5.674, 23.751], [8.177, 8.428, 21.991], [0.889, 6.432, 16.53], [9.916, 4.298, 22.281], [9.918, 2.866, 23.809], [6.326, 4.644, 20.061], [9.952, 4.717, 20.137], [8.148, 5.319, 19.533], [2.918, 4.299, 22.281], [2.933, 6.887, 19.941], [2.924, 8.118, 23.802], [4.715, 0.548, 19.648], [9.924, 0.426, 23.76], [1.25, 5.694, 19.681], [1.483, 9.842, 18.121], [2.919, 2.868, 23.808], [2.924, 9.551, 22.277], [8.177, 0.452, 21.803], [4.672, 5.703, 21.796], [4.242, 4.738, 17.673], [1.169, 1.715, 23.38], [2.926, 0.427, 23.745], [8.21, 2.221, 15.854], [6.025, 4.16, 15.695], [6.43, 9.664, 20.07], [8.086, 0.666, 19.664], [6.421, 4.3, 22.283], [8.168, 3.175, 21.988], [1.168, 6.965, 23.38], [10.05, 0.541, 16.365], [3.152, 1.711, 19.562], [8.168, 5.702, 21.799], [10.095, 9.426, 17.504], [9.991, 5.163, 15.654], [2.983, 9.707, 20.205], [1.167, 0.456, 21.799], [7.361, 7.734, 16.48], [6.428, 9.551, 22.277], [4.093, 5.766, 15.767], [3.142, 0.819, 13.669], [7.762, 5.6, 15.514], [10.054, 3.091, 17.097], [1.232, 4.157, 14.154], [6.285, 1.728, 19.522], [2.73, 2.983, 17.728], [4.781, 1.629, 17.287], [1.094, 0.063, 12.231], [1.144, 4.824, 17.882], [9.828, 3.6, 13.017], [4.389, 9.76, 17.981], [2.135, 5.928, 15.05], [8.094, 7.218, 19.211], [5.566, 3.658, 13.937], [0.826, 7.358, 18.549], [6.706, 2.809, 17.466], [0.066, 1.704, 12.378], [5.373, 9.929, 15.636], [9.123, 5.981, 12.256], [7.957, 10.092, 14.996], [4.037, 9.511, 12.893]]}, "structure_after_r2SCAN": {"cell_angstrom": [10.5, 10.5, 29.0], "elements": "O O Si O O O O Si O O O Si O O O Si O Si Si O O O O O O O Si O Si Si O O O Si O O Si O Si O Si O O O O Si O O Si O Si O O O O Si O O Si O O Si Si O O Si Si O Si Si O O O O Hf O O O O O O O O O Hf Hf O Hf Hf O O Hf O Hf O O O Hf O Hf Hf O O O O O O Hf Hf O O O Hf Hf O O Hf O Hf O O Hf O O O Hf O O O O Hf Hf O Hf O O O Hf O O O O Hf Hf Tb Tb Tb Tb O Tb O O O O O O O Ti O Tb Ti O O O O", "tags": "100010011000011001001011001001101010111110011001111100111000010011110011221211122212221211122112112121212221221112121211222212211112221121112121111111111111111111111", "positions_angstrom": [[6.378, 9.259, 9.798], [10.329, 9.98, 5.409], [3.38, 1.358, 6.112], [6.757, 5.049, 8.306], [0.726, 9.297, 9.883], [6.169, 8.656, 5.609], [4.841, 9.188, 7.792], [4.08, 0.621, 16.137], [2.649, 4.924, 11.171], [3.032, 5.545, 5.184], [8.821, 7.913, 5.485], [7.364, 7.682, 6.153], [7.902, 3.769, 6.337], [8.155, 7.554, 10.383], [2.755, 2.516, 10.023], [0.332, 0.782, 6.228], [10.494, 8.426, 7.518], [4.041, 2.156, 9.109], [10.331, 9.633, 8.607], [9.469, 2.91, 8.334], [8.404, 4.035, 10.597], [4.723, 3.605, 8.934], [4.41, 6.096, 9.387], [4.918, 0.897, 9.642], [10.488, 4.592, 6.629], [1.016, 7.548, 5.219], [9.394, 2.886, 9.965], [3.54, 8.05, 5.847], [9.413, 3.357, 6.773], [4.049, 5.756, 10.983], [4.988, 2.396, 13.322], [0.295, 0.471, 7.831], [0.396, 3.174, 10.656], [10.304, 8.426, 5.887], [3.807, 4.85, 13.623], [1.853, 0.997, 5.792], [0.782, 9.246, 11.505], [2.747, 0.695, 15.274], [3.642, 8.562, 11.74], [9.661, 1.253, 13.661], [1.826, 3.816, 10.289], [9.912, 2.078, 5.905], [6.963, 6.157, 5.849], [7.292, 4.729, 13.049], [1.172, 4.758, 9.142], [3.625, 4.202, 5.95], [1.872, 6.428, 7.35], [5.426, 4.789, 11.07], [7.692, 8.554, 9.2], [3.783, 9.127, 10.218], [5.534, 4.897, 9.369], [9.247, 1.507, 10.77], [3.558, 1.579, 7.719], [3.666, 2.724, 5.261], [1.304, 3.37, 15.568], [4.944, 9.773, 9.312], [4.23, 7.061, 11.847], [4.324, 0.111, 5.645], [2.386, 6.914, 5.866], [5.187, 4.408, 6.318], [7.48, 7.823, 7.752], [8.678, 7.572, 11.943], [4.714, 9.126, 6.19], [2.556, 3.998, 7.174], [9.901, 8.634, 12.071], [8.632, 4.58, 12.156], [8.624, 1.026, 14.903], [2.049, 8.349, 11.971], [6.7, 4.818, 6.695], [1.29, 4.928, 7.586], [7.551, 7.787, 13.086], [8.768, 9.734, 8.974], [6.124, 6.033, 23.236], [0.874, 8.787, 21.476], [6.173, 9.063, 14.216], [0.866, 6.06, 21.284], [4.792, 7.689, 18.293], [2.558, 4.774, 19.566], [1.711, 2.566, 12.703], [4.378, 8.789, 21.464], [4.377, 0.814, 21.279], [6.125, 0.783, 23.232], [7.824, 5.099, 17.115], [2.622, 6.035, 23.23], [9.627, 9.907, 21.773], [7.872, 2.07, 22.869], [7.773, 10.262, 17.6], [7.873, 7.319, 22.866], [6.431, 8.732, 17.818], [0.528, 2.527, 18.181], [9.661, 10.491, 19.456], [4.374, 2.072, 22.863], [4.373, 3.538, 21.474], [1.066, 0.971, 19.179], [8.289, 2.629, 18.175], [9.624, 8.472, 23.301], [2.676, 7.514, 16.48], [2.599, 8.683, 18.07], [6.122, 8.474, 23.288], [4.229, 5.959, 19.082], [4.374, 7.324, 22.858], [5.032, 7.372, 14.511], [6.122, 3.224, 23.297], [9.786, 8.222, 15.816], [0.87, 3.535, 21.473], [9.621, 6.03, 23.236], [7.88, 8.784, 21.476], [0.636, 6.77, 16.035], [9.619, 4.654, 21.766], [9.621, 3.222, 23.294], [6.053, 5.036, 19.541], [9.651, 5.112, 19.634], [7.865, 5.726, 19.009], [2.621, 4.655, 21.766], [2.616, 7.258, 19.465], [2.627, 8.474, 23.287], [4.424, 0.926, 19.162], [9.627, 0.782, 23.245], [0.942, 6.093, 19.194], [1.186, 10.177, 17.627], [2.622, 3.223, 23.293], [2.627, 9.906, 21.762], [7.88, 0.808, 21.288], [4.375, 6.059, 21.281], [4.042, 5.12, 17.222], [0.872, 2.07, 22.865], [2.628, 0.782, 23.23], [7.921, 2.423, 15.422], [5.827, 4.692, 15.218], [6.099, 10.043, 19.588], [7.77, 1.04, 19.158], [6.124, 4.655, 21.768], [7.87, 3.531, 21.473], [0.871, 7.321, 22.865], [9.682, 0.682, 16.114], [2.83, 2.052, 19.169], [7.871, 6.058, 21.284], [9.752, 9.557, 17.249], [9.816, 5.447, 15.168], [2.701, 10.053, 19.704], [0.87, 0.812, 21.284], [6.878, 8.138, 15.969], [6.131, 9.907, 21.762], [3.848, 6.12, 15.297], [3.21, 1.048, 13.236], [7.674, 6.158, 15.02], [9.782, 3.427, 16.604], [1.162, 4.427, 13.757], [5.986, 2.101, 19.013], [2.464, 3.441, 17.429], [4.396, 2.056, 16.87], [1.154, 0.218, 12.046], [0.866, 5.225, 17.403], [9.739, 3.642, 12.836], [4.125, 10.126, 17.49], [1.912, 6.309, 14.552], [7.827, 7.624, 18.615], [5.445, 4.064, 13.48], [0.489, 7.762, 18.095], [6.427, 3.227, 16.956], [0.03, 1.797, 12.244], [5.238, 10.504, 15.238], [9.313, 6.075, 12.131], [7.678, 10.354, 14.384], [4.416, 9.531, 12.768]]}, "notes_on_the_results": {"known_limit": "Where our DFT code holds a lanthanide's 4f shell in the core, it uses pslibrary's PAW files with an added f projector. That projector was set by agreement with VASP, so a repeat in VASP isn't wholly independent. "}, "run_times": ["melt and quench of 2 cells with the learned potential PET-MAD, 64 runs (165 atoms): 2,053 to 5,616 s each on 4 vCPUs (AMD EPYC, Intel Xeon).", "r²SCAN relaxation in our DFT code, 128 runs (165 atoms): 130 to 933 s each on 16 vCPUs (AMD EPYC, Intel Xeon).", "HSE06 single point in our DFT code, 4 runs (165 atoms): 661 to 766 s each on 16 vCPUs (AMD EPYC)."]}